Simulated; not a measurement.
{"formula": "Cd2MnBr6", "space_group": "P-31m", "property": "altermagnetism and spin splitting", "method": {"name": "r²SCAN+U+rVV10 (U = 1.7 eV on Mn)", "program": "dft", "known_error": "Its classing of a given order agreed with a second analysis for all 137 antiferromagnets in our tests, so it is as sure as the calculated order and structure."}, "notes": ["These values belong to the calculated collinear order, which may well not be the real one, and another order would have others.", "The remaining notes are on the crystal's structure and ground state.", "In our tests on five chlorides and bromides, the gap in r²SCAN with a U was up to 1.5 eV too narrow.", "r²SCAN+U+rVV10 can choose the wrong magnetic order, or give one to a crystal that really has none."], "structure": {"cell": {"a": 6.827, "c": 6.275}, "sites": [["Cd", "2c", "1/3", "2/3", 0], ["Mn", "1a", 0, 0, 0], ["Br", "6k", 0.3251, 0, 0.2471]], "relaxed_in": "r²SCAN+U+rVV10 (U = 1.7 eV on Mn)", "starting_structure": "a calculated one, made by putting other elements into a structure from the Materials Project or the Crystallography Open Database and relaxing it with the learned potential PET-OMat"}, "values": {"is_altermagnet": false, "largest_spin_moment_within_a_sphere_μB": 4.57}, "ground_state": {"method": "r²SCAN+U+rVV10", "program": "dft", "energy_above_hull_meV_per_atom": 3, "magnetic_order": "antiferromagnetic"}, "notes_on_the_results": {"notes": ["In the calculated order, spins are parallel out to 6.27 Å, and opposed in 2/3 of the Mn–Mn pairs at 6.83 Å and in 2/3 at 9.27 Å. The real crystal's pattern can be another.", "It isn't an altermagnet, since a translation takes one spin's atoms to the other's, which makes the two spins' bands the same at every k-point. None of the orders that were searched is one."]}}